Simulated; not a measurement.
{"formula": "HgTe", "space_group": "F-43m", "property": "dilute substitutional solute", "of": {"solute": "Mg"}, "method": {"name": "r²SCAN+rVV10 supercell, relaxed in a fixed cell and corrected for its strain", "program": "dft", "known_error": "In pure non-magnetic metals, plain r²SCAN missed 22 measured heats of solution by 0.13 eV on average and up to 0.5, 32 changes of volume by 0.6 Å³ and up to 3.8, with transition metals' the worst, and 18 bindings with a vacancy by 0.07 eV and up to 0.2, and all three heats at saturation were 0.3 to 0.7 eV too high; no compound was checked."}, "notes": ["One atom of Mg took the place of one of Hg or Te in a supercell of 54 atoms that repeats every 13.8 Å, and the atoms were relaxed in the fixed cell. Each of two unlike sites was calculated.", "No site between the atoms was calculated. Each relaxation kept its starting symmetry, so a lower form with less would have been missed. Zero-point motion and the entropy of vibrations are left out.", "The values leave out spin–orbit coupling."], "caution": "Some of these results are doubtful; see the notes after them.", "structure": {"cell": {"a": 6.526}, "sites": [["Hg", "4a", 0, 0, 0], ["Te", "4c", 0.25, 0.25, 0.25]], "relaxed_in": "r²SCAN+rVV10", "starting_structure": "a measured one from the Crystallography Open Database"}, "values": {"replaces": "Hg", "heat_of_solution_from_its_element_eV": -1.95, "chemical_potential_of_the_replaced_atom_for_that_heat_from_its_element_eV": -0.32, "heat_of_solution_at_saturation_eV": 0.11, "change_of_volume_Å3_per_solute_atom": -2.7}, "ground_state": {"method": "r²SCAN+rVV10", "program": "dft", "energy_above_hull_meV_per_atom": 0, "magnetic_order": "none"}, "notes_on_the_results": {"notes": ["Its heat of solution on Hg is −1.95 eV, counted from hcp Mg (space group P6_3/mmc), so dissolving it gives off heat. That is for the growth of the host that favours the solute most, with a chemical potential, counted from the element at 0 K, of −0.32 eV for Hg, in equilibrium with elemental Te. It would be 1.53 eV on Te, in the growth that favours each. At saturation the heat on Hg is 0.11 eV, with chemical potentials, counted from the elements at 0 K, of −1.74 eV for Mg and 0.00 eV for Hg, in equilibrium with solid MgTe from the Materials Project. The higher that is, the less dissolves.", "Relaxing moves the nearest atoms: 4 Te by 0.03 Å inwards on average. By the cell's stress and the host's bulk modulus, each atom of Mg would shrink the crystal by 2.7 Å³, or 8% of a mean atom's volume. No moment was put on the solute.", "Only the neutral solute was calculated. The host's bands only touch or overlap slightly, so the real crystal may have a gap, and a charged solute may then cost less.", "The remaining notes are on the crystal's structure and ground state.", "The ground state's bands, in r²SCAN+rVV10, touch or overlap only slightly, and that functional can close a real gap."]}, "run_times": {"this_property": ["Choice of a supercell: 4 s on 16 vCPUs (AMD EPYC).", "r²SCAN+rVV10 single point, 3 runs (2 atoms, 15×15×15 k-mesh): 7 to 9 s each on 4 vCPUs (AMD EPYC), summing to 23 s.", "r²SCAN+rVV10 single point, 2 runs (54 atoms, 5×5×5 k-mesh): 91 to 95 s each on 16 vCPUs (AMD EPYC).", "r²SCAN+rVV10 relaxation in a fixed cell, 4 runs (54 atoms, 2×2×2 k-mesh): from 22 s (3 steps) to 32 s (4 steps) on 16 vCPUs (AMD EPYC), summing to 1.9 min.", "Together these used 82 vCPU-minutes.", "Its runs, timed or not, include those on the perfect crystal, but not any shared ones behind its elements' energies and its competing phases."]}}